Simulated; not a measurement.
{"formula": "LiAlSi2O6", "space_group": "C2/c", "property": "relaxed structure and ground state", "method": {"name": "HSEsol", "program": "dft", "in_general": "The crystal is relaxed with density functional theory in a plane-wave PAW code, using HSEsol, a hybrid of PBEsol with a quarter of exact exchange at short range, with spin. DFT starts from a learned potential's guess (PET-MAD or PET-OMat) where that lies near the starting structure, and from the starting structure too where the guess goes far. A few collinear magnetic orders are tried wherever a moment survives, and the relaxation keeps the starting symmetry unless such an order lowers it. All this is at 0 K, for perfectly ordered crystals, without zero-point energy, spin–orbit coupling, a Hubbard U or long-range dispersion forces. Here r²SCAN relaxes each crystal first and searches its magnetic orders. HSEsol then relaxes it again on a coarser k-mesh, and its energy is corrected to the usual mesh by the change that r²SCAN shows between the two. In HSE06, where we tested it, that leaves an error of about 2 meV per atom in an insulator, and up to 20 in a metal. Where both functionals give a crystal no moments and a gap of over 0.15 eV, and r²SCAN shows that the coarser mesh displaces its structure, that is corrected in the same way.", "caveats": ["HSEsol keeps HSE06's screening length, which HSE06's authors chose partly by its agreement with 13 solids' measured band gaps, and this crystal may have been among them."]}, "structure": {"cell": {"a": 9.444, "b": 8.335, "c": 5.192, "beta": 110.43}, "sites": [["Li", "4e", 0, 0.2286, 0.25], ["Al", "4e", 0, 0.5924, 0.25], ["Si", "8f", 0.2065, 0.0939, 0.7424], ["O", "8f", 0.109, 0.4169, 0.1414], ["O", "8f", 0.1353, 0.2682, 0.7007], ["O", "8f", 0.144, 0.0162, 0.4367]], "relaxed_in": "HSEsol", "starting_structure": "a measured one from the Crystallography Open Database", "before_relaxation": {"space_group": "C2/c", "cell": {"a": 9.462, "b": 8.392, "c": 5.221, "beta": 110.18}, "sites": [["Li", "4e", 0, 0.2253, 0.25], ["Al", "4e", 0, 0.5933, 0.25], ["Si", "8f", 0.2059, 0.0935, 0.7441], ["O", "8f", 0.1097, 0.4177, 0.1406], ["O", "8f", 0.1353, 0.2671, 0.6995], ["O", "8f", 0.1434, 0.0133, 0.4417]]}}, "values": {"volume_Å3_per_atom": 9.57, "density_g_per_cm3": 3.23, "formation_energy_eV_per_atom": -2.99, "band_gap_eV": 7.58, "least_direct_gap_eV": 7.69, "magnetic_order": "none"}, "measured": ["Measured at 293 K: a = 9.462 Å, b = 8.392 Å, c = 5.221 Å and β = 110.18° (Acta Crystallographica B, 1999; COD 2003129). The relaxed volume is 1.6% smaller. In the measured cell, the relaxed fractional coordinates put every atom within 0.04 Å of its measured place."], "notes_on_the_results": {"notes": ["Relaxed LiAlSi₂O₆: space group C2/c, 20 atoms in the primitive cell, 9.57 Å³ per atom, 3.23 g/cm³", "Neighbours: Li has 6 O (2 at 2.06, 2 at 2.24 and 2 at 2.27 Å). Al has 6 O (2 at 1.81, 2 at 1.93 and 2 at 1.98 Å) [AlO₆ octahedron, angles 79 to 100°]. Si has 4 O (1 at 1.58, 2 at 1.62 and 1 at 1.64 Å) [SiO₄ tetrahedron, angles 104 to 117°]. O1 has 1 Si at 1.64 Å, 2 Al at 1.93 and 1.98 Å and 1 Li at 2.06 Å. O2 has 1 Si at 1.58 Å, 1 Al at 1.81 Å (Si–O–Al 149°) and 1 Li at 2.27 Å. O3 has 2 Si at 1.62 Å (138° apart) and 1 Li at 2.24 Å. The shortest Li–Si distance is 2.85 Å, Li–Al 2.99 Å, Al–Al 3.02 Å, Si–Si 3.03 Å and Al–Si 3.09 Å.", "Formation energy: −2.990 eV per atom, from bcc Li (space group Im-3m), fcc Al (space group Fm-3m), Si (space group Fd-3m) and O₂ molecules.", "Magnetism: no moments.", "r²SCAN had relaxed the crystal to 9.74 Å³ per atom.", "Band gap (HSEsol): 7.58 eV, indirect, from the zone-boundary point k = (1, 0, 0) to Γ. The least direct gap is 7.69 eV, at Γ. On this structure r²SCAN's gap is 6.61 eV, and its least direct gap is 6.71 eV. Here k is in the reciprocal axes of the conventional cell."]}, "run_times": {"this_calculation": ["r²SCAN single point, 2 runs (20 atoms): 4 s (18 k-points) and 24 s (48 k-points, spin-polarised) on 4 vCPUs.", "r²SCAN single point, 2 runs (20 atoms, 224 k-points): 4 to 6 s each on 16 vCPUs.", "r²SCAN relaxation (20 atoms, 48 k-points, 6 steps): 10 s on 16 vCPUs (AMD EPYC).", "HSEsol relaxation (20 atoms, 18 k-points, 5 steps): 86 s on 16 vCPUs (Intel Xeon).", "r²SCAN single point with band energies (20 atoms, 48 k-points, bands at 105 k-points): 10 s on 16 vCPUs (Intel Xeon).", "r²SCAN single point with band energies (20 atoms, 48 k-points, bands at 11 k-points): 9 s on 4 vCPUs (Intel Xeon).", "HSEsol single point with band energies (20 atoms, 36 k-points, bands at 1 k-point): 20 s on 16 vCPUs (AMD EPYC).", "Together these used 39 vCPU-minutes."]}}